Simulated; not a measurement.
{"formula": "C2H4K2N2O5", "space_group": "P2_1/c", "property": "point defect", "of": {"defect": "N vacancy", "site": ["N", "4e", 0.2594, 0.5067, 0.5222]}, "method": {"name": "r²SCAN+rVV10 supercell at one k-point, searched from several starting structures in PBEsol, corrected for its size, and set against HSE06's band edges", "program": "VASP 6.6.1, with our DFT code for the band edges and the permittivity, and pydefect 0.10.1 for the correction", "known_error": "Seven anion vacancies' levels were 0.6 eV from measured ones on average; formation energies were 0.5 eV off for Schottky and Frenkel pairs, nearly all in halides, and a like calculation of neutral oxygen vacancies was 0.8 eV off."}, "notes": ["Charges from +3 to −1 were calculated, in a supercell of 120 atoms whose images lie 8.5 Å apart. There, at one mean-value k-point, away from Γ, VASP relaxed 16 defect structures with PBEsol, and then, with r²SCAN+rVV10, the best at each charge that the defect held. A relaxation stops, often at its first step in the second functional, once it is predicted to gain under 4 meV more in the first or 8 meV in the second, and that gain is counted. One that runs out of steps may have up to 50 meV left. The size correction (after Kumagai and Oba) uses a static permittivity of 4.5 to 5.5 by axis. Of two sites it is on the one that is lowest at a charge of +1, by 0.55 eV in PBEsol. Its other charges were started only there, and on another site its levels may differ.", "The remaining notes are on the crystal's structure and ground state.", "The gap in r²SCAN+rVV10 is typically 20 to 30% too narrow, by our tests."], "caution": "Some of these results are doubtful; see the notes after them.", "structure": {"cell": {"a": 7.73, "b": 13.367, "c": 7.045, "beta": 109.96}, "sites": [["K", "4e", 0.1192, 0.0286, 0.3225], ["K", "4e", 0.1868, 0.7376, 0.22], ["C", "4e", 0.1841, 0.1896, 0.7397], ["C", "4e", 0.3493, 0.1236, 0.8556], ["O", "4e", 0.0381, 0.1482, 0.6319], ["O", "4e", 0.1916, 0.595, 0.5137], ["O", "4e", 0.2086, 0.2176, 0.2639], ["O", "4e", 0.2665, 0.5366, 0.2054], ["O", "4e", 0.4444, 0.6596, 0.0305], ["N", "4e", 0.2594, 0.5067, 0.5222], ["N", "4e", 0.2959, 0.0199, 0.8635], ["H", "4e", 0.4089, 0.1508, 1.0101], ["H", "4e", 0.4176, 0.6055, 0.1094], ["H", "4e", 0.4524, 0.1261, 0.7814], ["H", "4e", 0.4279, 0.1806, 0.3941]], "relaxed_in": "r²SCAN+rVV10", "starting_structure": "a measured one from the Crystallography Open Database"}, "values": {"host_band_gap_eV": 4.5, "stable_charges": [1, 0, -1], "transition_levels": [{"charges": "+1/0", "above_valence_band_eV": 1.61, "below_conduction_band_eV": 2.89}, {"charges": "0/-1", "above_valence_band_eV": 3.82, "below_conduction_band_eV": 0.68}], "formation_energy_with_fermi_level_at_valence_band_top_eV": {"+1": -1.48, "0": 0.14, "-1": 3.96}, "formation_energy_with_fermi_level_in_mid_gap_eV": 0.14, "growth_for_these_energies": {"chemical_potentials_from_elements_at_0_K_eV": {"N": 0.0}, "in_equilibrium_with": ["the phases into which the crystal would decompose, in its place", "solid K₂CO₃ from the Materials Project", "solid KHCO₃ from the Materials Project", "solid NH₄CH₂O₂N from the Materials Project", "solid K₂C₃O₃N₃H"]}, "unpaired_electrons": {"+1": 0, "0": 1, "-1": 0}, "capture_of_a_carrier": {"charge_before": 1, "captures": "electron", "zero_phonon_line_eV": 2.89, "relaxation_energy_eV": 1.24, "mean_phonon_energy_meV": 112, "huang_rhys_factor": null, "classical_barrier_to_nonradiative_capture_eV": 0.55, "emission_peak_if_radiative_eV": 1.65, "emission_width_at_300_K_eV": 0.89}}, "ground_state": {"method": "r²SCAN+rVV10", "program": "our DFT code", "energy_above_hull_meV_per_atom": 331, "magnetic_order": "none"}, "notes_on_the_results": {"notes": ["Aligned by the mean electrostatic potential, HSE06's valence-band top lies 0.56 eV below r²SCAN+rVV10's, and its conduction-band bottom 0.50 eV above r²SCAN+rVV10's, whose gap is 3.44 eV with the supercell's settings. Unless it is said below, a deep level stays put while those edges move, so its depth changes by that edge's shift.", "At a charge of +1, one O atom nearby moves 1.2 Å, into the empty site, and then has 1 N at 1.24 Å. At a charge of 0, with one unpaired electron and 70% of the atoms' spin on one N and one O, its nearest O (at first 1.29 Å away) moves about 0.75 Å inwards, and its nearest N (at first 1.29 Å away) moves about 0.25 Å inwards, and one N and one O have formed a bond of 1.31 Å. At a charge of −1, its nearest O (at first 1.29 Å away) moves about 0.55 Å inwards, and its nearest N (at first 1.29 Å away) moves about 0.15 Å inwards, and one N and one O have formed a bond of 1.42 Å.", "By these energies the crystal can't form from H₂, N₂ and O₂ at 1000 K and 1 bar (−0.71 eV for H, −1.03 eV for N and −1.10 eV for O), so, of the growths that its competing phases allow, the one that needs the least of those gases is taken, whether or not it is the best. These energies put the crystal 329 meV per atom above its competing phases of other formulas, so it is taken as level with them, which narrows the chemical potentials' range or fixes them.", "At a charge of +1 the defect can capture an electron from the conduction-band bottom, which frees 2.89 eV. The atoms then move, by 4.4 amu^½ Å in mass-weighted distance, and give 1.24 eV to phonons, so the emission peaks at 1.65 eV. Of that relaxation, 0.35 eV is the correction for the cell's size, mostly for the ions' polarisation beyond it. The motion and its forces are only those within the cell. By the forces that set off that motion, the phonons' mean energy is 112 meV, and so the Huang–Rhys factor is 11. That makes the band 0.88 eV wide at half its height in the cold, and 0.89 eV at 300 K. The two states' parabolas cross 0.55 eV up, which is the classical barrier to capture without light. Any error in HSE06's gap passes into these energies. Stiff modes rule the phonons' mean energy, and far softer ones the atoms' motion, so that Huang–Rhys factor can't be trusted. The electron is taken from its band's edge, though by this method it first traps itself in this crystal, by 1.20 eV, which would lower the zero-phonon line by as much. In our tests in GaN, this method's emission peaks were 0.15 to 0.9 eV too low.", "With the Fermi level less than 1.48 eV above the valence-band top, or less than 0.54 eV below the conduction-band bottom, its energy is below zero, so it would form until it had pushed the Fermi level back. No growth is in equilibrium with so unstable a crystal. Its own atoms' chemical potentials are on average 0.33 eV higher than those that are used, and one element's may be many times that, which would shift the formation energies, but not the levels.", "By this method, the last electron at a charge of −1 is bound hardly more deeply, if at all, than one that traps itself in the perfect crystal, which gains 1.20 eV with its self-interaction avoided. So it may belong or pass to the host, and that charge may not be stable. Only the nearest neighbours are listed, so longer bonds may be left out. HSE06 often makes so wide a gap too narrow, by a few tenths of an eV or, in the widest, by over 2 eV, so levels may lie further from one edge or both than is given, and one just inside the true gap may be missed. The edges' error also passes into the formation energies of charged states, and of those with a shallow or localised carrier."]}, "run_times": {"this_property": ["Our DFT code, r²SCAN single point, 2 runs (60 atoms): 10 s (20 k-points) and 21 s (60 k-points) on 16 vCPUs (AMD EPYC).", "Our DFT code, r²SCAN single point with band energies, 3 runs (60 atoms): from 14 s (32 k-points, bands at 4 k-points) to 28 s (20 k-points, bands at 81 k-points) on 16 vCPUs (AMD EPYC), summing to 67 s.", "Our DFT code, HSE06 single point with band energies (60 atoms, 10 k-points, bands at 2 k-points): 2.9 min on 32 vCPUs (AMD EPYC).", "Our DFT code, r²SCAN DFPT Γ-point phonons, permittivity and Born charges with their ground state (60 atoms, 20 k-points, further k-points of its own for the field's response): 3.7 min on 16 vCPUs (AMD EPYC).", "pydefect, finite-size charge corrections, 16 runs: 2 to 5 s each on 4 vCPUs (AMD EPYC), summing to 45 s.", "Its runs, timed or not, include those on the perfect crystal, and any on an element, but not those behind its hull of competing phases."]}}